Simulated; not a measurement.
{"formula": "BaSr5O6", "space_group": "C2/m", "property": "quasiparticle band gap", "method": {"name": "G₀W₀ from r²SCAN, without phonons or spin–orbit coupling, but for the values that name the coupling", "program": "dft", "known_error": "In our tests on 25 oxides such as SnO₂, CaO and LaAlO₃, G₀W₀ from r²SCAN missed 12 measured band gaps by 0.4 eV on average, either way, and lay 0.3 above 13 edges of absorption."}, "notes": ["For the gap with spin–orbit coupling, each band edge is moved as the coupling moves it in r²SCAN.", "Excitons absorb light below this gap: by some tens of meV in a covalent semiconductor, by up to several tenths of an eV in an oxide, and by 1 to 4 eV where molecular ions or separate groups, such as NO₂⁻ or VO₄³⁻, hold them.", "The DFT code gives the quasiparticle levels, and our own scripts extrapolate them in plane waves and k-points and interpolate them onto a denser mesh of k-points.", "Coordinates of k are in the reciprocal axes of the conventional cell."], "structure": {"cell": {"a": 6.405, "b": 11.094, "c": 6.397, "beta": 109.5}, "sites": [["Ba", "2a", 0, 0, 0], ["Sr", "2d", 0, 0.5, 0.5], ["Sr", "4g", 0, 0.3335, 0], ["Sr", "4h", 0, 0.1682, 0.5], ["O", "4i", 0.2595, 0, 0.7438], ["O", "8j", 0.2426, 0.3275, 0.7458]], "relaxed_in": "r²SCAN", "starting_structure": "a calculated one from the Alexandria database"}, "values": {"band_gap_eV": 5.22, "gap_type": "direct, or nearly so", "valence_top_at": "zone-boundary point k = (0.5, 0.5, −0.5)", "conduction_bottom_at": "zone-boundary point k = (0.5, 0.5, −0.5)", "least_direct_gap_eV": 5.22, "numerical_error_eV": 0.11, "quasiparticle_weight_at_valence_top": 0.76, "quasiparticle_weight_at_conduction_bottom": 0.85, "gap_between_the_same_states_in_r²SCAN_eV": 3.44, "gap_between_the_same_states_with_bare_exchange_eV": 12.6, "band_gap_with_spin_orbit_eV": 5.2, "least_direct_gap_with_spin_orbit_eV": 5.2}, "ground_state": {"method": "r²SCAN", "program": "dft", "energy_above_hull_meV_per_atom": 16, "band_gap_eV": 3.44, "magnetic_order": "none"}, "notes_on_the_results": {"notes": ["Other k-points, in another valley or along a flat band, lie so near an edge in energy that whether the gap is direct is too close to tell. Taken at face value, the valence band is 0.02 eV lower at a point near k = (0.57, 0, −0.4) than at the zone-boundary point k = (0.5, 0.5, −0.5), and the conduction band is about as high at the zone-boundary point k = (0, 1, 0) as at the zone-boundary point k = (0.5, 0.5, −0.5).", "On 64 k-points, with the screening and the empty bands cut off at 100 eV, G₀W₀'s gap is an unconverged 4.59 eV. Extrapolating the mesh, from 27 and 64 points, changes that by 0.00 eV. Extrapolating the basis, by runs with harder PAW files and cutoffs of up to 260 eV on a coarser mesh, and by a remainder that is fitted to higher cutoffs in small cells, changes it by +0.63 eV. The numerical error is about ±0.11 eV, mostly from the basis."]}, "run_times": {"this_property": ["G₀W₀@r²SCAN quasiparticle energies with their ground state, 4 runs (12 atoms): from 10 s (3 k-points, 534 bands, 100 eV screening cutoff) to 32 s (18 k-points, 534 bands, 100 eV screening cutoff) on 4 vCPUs (AMD EPYC), summing to 88 s.", "G₀W₀@r²SCAN quasiparticle energies with their ground state, 3 runs (12 atoms): from 14 s (3×3×3 k-mesh, 534 bands, 100 eV screening cutoff) to 58 s (4×4×4 k-mesh, 534 bands, 100 eV screening cutoff) on 16 vCPUs (AMD EPYC), summing to 91 s.", "r²SCAN single point with band energies, 2 runs (12 atoms, 36 k-points): 7 s (bands at 12 k-points) and 8 s (bands at 18 k-points) on 4 vCPUs (AMD EPYC).", "r²SCAN+SOC single point with band energies (12 atoms, 36 k-points, with a search for the band edges over many further k-points): 12 s on 16 vCPUs (AMD EPYC).", "Together these used 34 vCPU-minutes."]}}